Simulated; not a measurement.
{"formula": "Mn3NiIr12", "space_group": "P4/mmm", "property": "magnetocrystalline anisotropy and orbital moments", "method": {"name": "r²SCAN with spin–orbit coupling, in the projected form, by second variation, summed by tetrahedra", "program": "dft", "known_error": "On 20 ferromagnetic metals in our tests, given their measured structures and orders, it had the measured easy direction for 16 and the anisotropy constant within a factor of two for 10, but another order can reverse its sign. r²SCAN has no unique form for spins that can tilt. On 60 random magnets with small cells, in the DFT code but with smearing, older PAW data and coarser k-meshes, the spin–orbit part in its multicollinear form, which we trust less, differed from the projected form's by a median of 21%, and had the other sign for 6. In the projected form, second variation came within 10% of self-consistent runs for 56 of the 58 of those that had both."}, "notes": ["With so heavy an element, second variation can be a third off a self-consistent result.", "The anisotropy is for 0 K, and includes the dipolar energy. We haven't tested the orbital moments against measurements.", "The remaining notes are on the crystal's structure and ground state.", "r²SCAN can give a metal moments that are too large, or that the real one lacks, and can choose the wrong order."], "structure": {"cell": {"a": 3.808, "c": 15.252}, "sites": [["Mn", "1a", 0, 0, 0], ["Mn", "2g", 0, 0, 0.2529], ["Ni", "1b", 0, 0, 0.5], ["Ir", "1c", 0.5, 0.5, 0], ["Ir", "1d", 0.5, 0.5, 0.5], ["Ir", "2h", 0.5, 0.5, 0.2506], ["Ir", "4i", 0, 0.5, 0.1259], ["Ir", "4i", 0, 0.5, 0.3765]], "relaxed_in": "r²SCAN", "starting_structure": "a calculated one from the Alexandria database"}, "values": {"anisotropy_constant_MJ_per_m3": -7.76, "anisotropy_energy_meV_per_magnetic_atom": -2.7, "easy_plane_at_right_angles_to": "c", "direction_is_clear_of_the_k_point_error": true, "orbital_moments_μB": {"spins along c": {"Mn1": 0.074, "Mn2": 0.084, "Ni": -0.02, "Ir2": 0.123, "Ir3": 0.088, "Ir5": 0.099}, "spins along [110]": {"Mn1": 0.078, "Mn2": 0.091, "Ni": -0.017, "Ir2": 0.092, "Ir3": 0.066, "Ir5": 0.116}}}, "ground_state": {"method": "r²SCAN", "program": "dft", "energy_above_hull_meV_per_atom": 43, "magnetic_order": "ferrimagnetic"}, "notes_on_the_results": {"notes": ["In the calculated order, spins are opposed in all of the Mn2–Ni pairs at 3.77 Å and in none of the Mn1–Mn1 pairs at 3.81 Å. An element's sites are numbered as they come in the structure. The real crystal's pattern can be another.", "Spin–orbit coupling is added to the collinear state by second variation. In r²SCAN the spin moments within atomic spheres are Mn1 −3.44, Mn2 3.35, Ni −0.96, Ir2 −0.48, Ir3 −0.14, Ir5 −0.38 μB. The magnetic atoms are taken to be those of Mn1, Mn2 and Ni.", "The spins lie in the plane at right angles to c. Along c they cost 2.68 meV per magnetic atom more, so K = −7.76 MJ/m³, to within about 0.44 from the k-points and how they are summed.", "In meV per magnetic atom, the energy along [110] less that along c is made of −2.67 from spin–orbit coupling in second variation with smearing, +0.05 from removing the smearing and −0.06 from the dipolar fields between the atoms (without a sample's shape). Half the change in each element's spin–orbit energy is Mn +0.02, Ni +0.12, Ir −2.15. That splits what two elements cause together equally between them, and would add up to the first part if second order were exact.", "Orbital moments are means over a site's atoms, projected on orthogonalised (Löwdin) atomic orbitals, in second variation, and positive where parallel to the atom's spin.", "The dipolar part is summed over the spin density of the run without spin–orbit coupling. It leaves out each atom's field on itself, taking an atom to be all the points that lie nearest to it.", "In its projected form, r²SCAN sees the spin density only along the direction that is being tested, so a tilt of the spins away from that direction has no exchange field.", "The finest k-mesh has 1,600 points. The directions' energies are summed on it by tetrahedra, which have no smearing but converge more slowly with the k-mesh. The density, the spin and orbital moments and the elements' shares have a Gaussian smearing of 0.1 eV. The PAW data and the cutoff, of 627 eV, are the defaults of the DFT code."]}, "run_times": {"this_property": ["r²SCAN single point (16 atoms, 200 k-points, spin-polarised): 20 s on 8 vCPUs (Intel Xeon).", "NumPy and SciPy, dipolar sum over the spin density: 6 s on 8 vCPUs (Intel Xeon).", "r²SCAN single point with force-theorem magnetic anisotropy, continued from the converged state (16 atoms, 200 k-points, 1,600-point k-mesh for the non-self-consistent bands, spin-polarised): 3.7 min on 8 vCPUs (Intel Xeon).", "Together these used 33 vCPU-minutes."]}}